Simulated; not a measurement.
{"fragment": "I", "formula": "I", "face": "D0₂₃-ZrAl₃(110)", "about": "Part of a network of reactions for the thermal atomic layer deposition of ZrAl3 on itself. The slab was cut from the crystal at rev-vdW-DF2's lattice (a = 4.007, c = 17.296 Å), and is 8.6 Å thick, with its lowest 57% of atoms held and Al outermost. In rev-vdW-DF2 it had the lowest surface energy of 26 endings of 5 low-index faces that aren't polar, each in its smallest cell, at chemical potentials midway between those of the film's equilibria with its two neighbouring solids. In rev-vdW-DF2's tests of this slab with Cl, CO and an adatom, a finer k-mesh than the energies' moved an energy of adsorption by up to 0.03 eV (1.9%), a wider cell (where the site was the same) by 0.01 eV (0.7%), and more held layers by 0.05 eV (3.6%), where the percentages are of those energies' mean size. The film is taken to be this form of the crystal, though it may grow in another, or be amorphous.", "method": "Plane-wave PAW DFT. rev-vdW-DF2 made the structures and vibrations, from starts that learned potentials proposed, and r²SCAN+rVV10, optB88-vdW and RPBE are single points on those structures. optB88-vdW is close kin to rev-vdW-DF2, so their agreement shows little, and RPBE has no dispersion, so it binds large fragments too weakly. A star marks what is adsorbed. Each fragment is alone in its cell on a clean face, where a film that grows is crowded and rough. Energies are electronic, with no zero-point energy unless they say so. The slab is Al66Zr18, with its lowest 48 atoms held, in a cell of 1.47 nm² by 25 Å, with a dipole correction. Its k-mesh is 2×2 shifted for structures and 3×3 shifted for energies, which are extrapolated from a Gaussian smearing of 0.2 eV. Each energy had a search for lower electronic states. rev-vdW-DF2's also tested for a magnet, and the other methods have spin only where it found one. Free molecules and solids were relaxed in rev-vdW-DF2 too, in cells and meshes of their own, and each method has one cutoff for them and the slab. Atoms count as bonded within 1.22 times the sum of their covalent radii plus 0.1 Å, and hollows of different stacking aren't told apart. Wavenumbers are with the slab held still, so by the reduced mass the stretch of a bond to one of its atoms is too low, by up to about half where that atom is much the lighter.", "search": "The learned potential PET-MAD relaxed 32 starts, which were made by docking it at random sites. Another learned potential relaxed 48 more starts. DFT relaxed 4 of the proposed structures.", "known_errors": ["Against 9 binding energies of H, O and small molecules on Ru, Rh and Ir, derived from measurements, the mean absolute error was 0.33 eV (29% of the mean size) in rev-vdW-DF2, 0.49 (43%) in r²SCAN+rVV10, 0.33 (29%) in optB88-vdW and 0.29 (25%) in RPBE. In rev-vdW-DF2, all of them were too strong. RPBE's error is mostly that of NH₃ and two alkanes, which it binds too weakly or not at all. In rev-vdW-DF2, 7 differences between them of over 0.2 eV (0.61 on average) were 25% off, and 100% had the right sign. So rev-vdW-DF2 missed our pass mark (0.2 eV and 25%, with differences under 50% off and 85% right in sign). Trends between faces are barely tested. No measured case had a halogen, a precursor or a large ligand, or was on Mo or a compound.", "A random 75 early fragments were searched again, about three times as hard and from another seed. In rev-vdW-DF2 that found a state over 0.1 eV lower (3% of a mean formation energy) in 6 of them, by at most 0.8 eV. The larger ones among them had had about 50 to 65 starts on PET-MAD, where later ones have 112."], "adsorption_energy_eV": {"reaction": "I(g) → I*", "unpaired_electrons_in_the_gas": 1, "rev-vdW-DF2": -3.1, "r²SCAN+rVV10": -3.16, "optB88-vdW": -3.1, "RPBE": -2.69, "range": "0.47 eV, 16% of their mean size (0.06 eV without RPBE)", "signs": "agree"}, "formation_energy_eV": {"reaction": "HI(g) → I* + 0.5 H2(g)", "rev-vdW-DF2": -1.98, "r²SCAN+rVV10": -2.07, "optB88-vdW": -2.03, "RPBE": -1.65, "range": "0.42 eV, 22% of their mean size (0.09 eV without RPBE)", "signs": "agree"}, "desorption": {"about": "Whole, by detailed balance with an ideal gas, assuming that every collision sticks with no barrier, on 15 sites a nm². It may react sooner. The adsorbate's atoms vibrate harmonically on a rigid slab, with imaginary modes and those under 50 cm⁻¹ raised to that, which understates the entropy of what is loosely bound.", "°C": [200, 300, 400], "rev-vdW-DF2_zero_point_change_on_adsorbing_eV": 0.01, "free_energy_of_adsorption_at_10_Pa_eV": {"rev-vdW-DF2": [-2.12, -1.92, -1.71], "r²SCAN+rVV10": [-2.18, -1.97, -1.77], "optB88-vdW": [-2.12, -1.91, -1.71], "RPBE": [-1.7, -1.5, -1.3]}, "log10_rate_constant_per_s": {"rev-vdW-DF2": [-18.7, -13.0, -9.0], "r²SCAN+rVV10": [-19.3, -13.5, -9.5], "optB88-vdW": [-18.7, -13.0, -9.0], "RPBE": [-14.3, -9.4, -5.9], "range": [5.0, 4.1, 3.6], "range_without_RPBE": [0.6, 0.5, 0.5]}}, "in_rev-vdW-DF2": {"bonded": "I to 2 Al", "bonds_to_the_slab_Å": {"I1–Al(s)": [2.76, 2.76]}, "bader_charge_e": -0.73, "work_function_eV": {"clean": 4.21, "with_it": 4.31}, "largest_move_of_a_slab_atom_Å": 0.13, "wavenumbers_cm-1": "33 57 108", "poses_and_their_eV_above_it_on_the_structures_mesh": [["I to 2 Al", 0.0], ["I to 2 Al and 1 Zr", 0.29], ["I to 2 Al", 0.32]], "structure_Å": "I1 0.00 0.00 2.35; Al(s) -1.06 -1.10 0.04; Al(s) 1.08 1.07 0.04"}, "run_times": ["a search for a fragment's poses with the learned potential PET-MAD (85 atoms): 67 s on 16 vCPUs (AMD EPYC).", "relaxations with a learned potential, and not DFT (85 atoms): 1 s on one shared H100.", "rev-vdW-DF2 relaxation of a slab, 5 runs (84 to 85 atoms): 34 to 154 s each on 16 vCPUs (AMD EPYC, Intel Xeon).", "rev-vdW-DF2 single point on a slab, with a search for lower electronic states, 3 runs (84 to 85 atoms): 63 to 272 s each on 16 vCPUs (AMD EPYC, Intel Xeon).", "r²SCAN+rVV10 single point on a slab, with a search for lower electronic states, 2 runs (84 to 85 atoms): 99 to 223 s each on 16 vCPUs (AMD EPYC, Intel Xeon).", "optB88-vdW single point on a slab, with a search for lower electronic states, 2 runs (84 to 85 atoms): 37 to 56 s each on 16 vCPUs (AMD EPYC, Intel Xeon).", "RPBE single point on a slab, with a search for lower electronic states, 2 runs (84 to 85 atoms): 25 to 31 s each on 16 vCPUs (AMD EPYC).", "rev-vdW-DF2 force constants of an adsorbate by finite differences in the DFT code (85 atoms): 86 s on 16 vCPUs (Intel Xeon)."]}